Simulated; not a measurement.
{"formula": "Sr2Au", "space_group": "Pnma", "property": "Bader charges", "method": {"name": "r²SCAN, with Bader's analysis of the density", "program": "our DFT code", "known_error": "In our tests on over 100 crystals, our DFT code's and VASP's mean charges of an element differed by 0.01 e in the median, and by about 0.3 e at most, in perchlorates, where our DFT code's match a calculation with all the electrons."}, "notes": ["Sites are numbered by element in the order of the structure's list, and are given only where an element's atoms differ by 0.05 e or more.", "A Bader charge is not an oxidation state: in a salt it's usually smaller, and in an alloy it also counts how the atoms share the space.", "Our own script averages the atoms' charges, and gives any maximum of the density on a bond between two like atoms of a non-metal or metalloid to those atoms.", "Electrons between the atoms, as in an electride, count as an atom's unless the density has a maximum there.", "The values leave out spin–orbit coupling."], "caution": "The crystal's structure or ground state is in some doubt; see the notes after the results.", "values": {"mean_charges_e": {"Sr": 1.18, "Au": -2.36}, "charges_of_unlike_sites_e": {"Sr1": 1.21, "Sr2": 1.15}, "mean_basin_volumes_Å3": {"Sr": 24.7, "Au": 55.1}}, "structure": {"cell": {"a": 8.358, "b": 4.95, "c": 10.113}, "sites": [["Sr", "4c", 0.0158, 0.25, 0.163], ["Sr", "4c", 0.1432, 0.25, 0.575], ["Au", "4c", 0.2485, 0.25, 0.89]], "relaxed_in": "r²SCAN", "starting_structure": "a calculated one from the Alexandria database"}, "ground_state": {"method": "r²SCAN", "program": "our DFT code", "energy_above_hull_meV_per_atom": 38, "magnetic_order": "none"}, "notes_on_the_results": {"notes": ["The remaining notes are on the crystal's structure and ground state.", "Another structure of this formula, one built by analogy with a form of SrCaAu, in space group Pbca, lies 38 meV per atom below the crystal."]}, "run_times": {"this_property": ["Our DFT code, r²SCAN single point with Bader charges (12 atoms, 224 k-points): 22 s on 16 vCPUs (Intel Xeon)."]}}